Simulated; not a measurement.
{"formula": "K3B6O10Br", "space_group": "R3m", "property": "band gap under pressure", "method": {"name": "r²SCAN, from cells of slightly less and more volume with the shape and atoms relaxed, at 0 K", "program": "dft", "known_error": "In our tests of r²SCAN on nine mostly stiff crystals without moments, the gap's dE/d ln V was on average 1.0 eV from the measured one and its dE/dP 7 meV per GPa, though a soft crystal's error per GPa can be many times that."}, "notes": ["The remaining notes are on the crystal's structure and ground state.", "The gap in r²SCAN is typically 20 to 30% too narrow, by our tests."], "structure": {"cell": {"a": 10.114, "c": 8.859}, "sites": [["K", "9b", 0.1527, 0.8473, 0], ["B", "9b", 0.1501, 0.8499, 0.5538], ["B", "9b", 0.2461, 0.7539, 0.3359], ["O", "3a", 0, 0, 0.6624], ["O", "9b", 0.2222, 0.7778, 0.4928], ["O", "18c", 0.1002, 0.4328, 0.2572], ["Br", "3a", 0, 0, 0.2205]], "relaxed_in": "r²SCAN", "starting_structure": "a measured one from the Crystallography Open Database"}, "values": {"gap_slope_with_pressure_meV_per_GPa": 52.5, "gap_slope_with_log_volume_eV": -2.89, "least_direct_gap_slope_with_log_volume_eV": -2.89, "hydrostatic_bulk_modulus_GPa": 55.0}, "ground_state": {"method": "r²SCAN", "program": "dft", "energy_above_hull_meV_per_atom": 0, "band_gap_eV": 5.93, "magnetic_order": "none"}, "notes_on_the_results": {"notes": ["With 2% less and more volume (steps of 0.02 in ln V), and the shape and atoms relaxed, the pressure changes by +1.13 and −1.07 GPa, which is a bulk modulus of 55.0 GPa. Each 1% of volume changes a by 0.18% and c by 0.64%.", "The r²SCAN gap changes by +58 meV when squeezed and by −58 meV when stretched, so dE/d ln V is −2.89 eV and dE/dP is 52.5 meV per GPa.", "The gap stays direct, so the least direct gap has nearly the same slope."]}, "run_times": {"this_property": ["r²SCAN relaxation in a fixed cell, 5 runs (20 atoms, 160 k-points): from 14 s (3 steps) to 23 s (6 steps) on 16 vCPUs (AMD EPYC), summing to 86 s.", "r²SCAN single point with band energies, 3 runs (20 atoms, 54 k-points, bands at 31 k-points): 22 to 23 s each on 4 vCPUs (AMD EPYC), summing to 67 s.", "Together these used 27 vCPU-minutes."]}}